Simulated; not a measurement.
{"formula": "BaErAgSe3", "space_group": "Cmcm", "property": "phonon spectrum", "method": {"name": "harmonic phonons by finite displacements in r²SCAN+rVV10", "program": "Our DFT code for the forces and phonopy 4.13 for the interpolation, with our own scripts for the force constants and sums", "known_error": "In our tests of r²SCAN on insulators without moments, the highest optical frequency at Γ, without any longitudinal shift, was typically 1.3% from the measured one (91 crystals) and the entropy at 298 K 1.2% (62), with nine in ten within about 6 and 4%, but one soft polar mode was 30% too low."}, "notes": ["The force constants are from frozen waves at 6 distinct wavevectors, on a superlattice that is at least 8 Å across.", "The LO–TO splitting is from Born charges and ε∞ found by perturbation theory in our DFT code with r²SCAN.", "The optical frequencies at Γ are without the shift of the longitudinal modes.", "On a superlattice under 10 Å across the displacements may be off by 5% or more, since it has few of the long waves on which they rest.", "The sums over the modes are given whether or not the crystal survives to each temperature, and leave out anharmonicity and thermal expansion.", "The sums also lack the part of the 4f electrons that are held in the core.", "An instability between the calculated wavevectors could be missed, as could a weak one to a uniform strain.", "The Debye temperature is that of a Debye spectrum with the same mean frequency, and can lie far from the usual one, which rests on the sound waves.", "The dispersion's lines are in the reciprocal axes of the conventional cell, and run from Γ up to the wave that doubles the primitive cell. A point with * is interpolated, which is least sure for the lowest branches, and can make a real mode imaginary. At ζ = 0 the longitudinal modes have their shift for that direction. On a superlattice under 10 Å across, a low mode with * can be off by half or more, as one was in our test of HfVGe.", "Wavevectors q are in the reciprocal axes of the conventional cell. After ≡ comes the shortest equivalent one.", "Our tests of these vibrations against measurement had no crystal with a partly filled 4f shell in the core.", "The remaining notes are on the crystal's structure and ground state.", "Er is calculated as trivalent, with its 4f electrons held in the core, so their moment and levels are left out. Its PAW file is pslibrary's, regenerated with an added f projector that was set by agreement with VASP.", "r²SCAN+rVV10 puts Cu's and Ag's filled d levels too high, so such a compound's gap is typically 0.6 to 1.1 eV too narrow, and can close."], "values": {"has_imaginary_modes": false, "highest_frequency_cm-1": 199, "optical_frequencies_at_gamma_cm-1": [46, 47, 50, 55, 56, 70, 73, 74, 77, 79, 80, 84, 93, 102, 106, 110, 112, 117, 121, 126, 131, 143, 148, 150, 163, 166, 168, 177, 178, 183, 184, 185, 185], "highest_longitudinal_frequency_at_gamma_cm-1": 199, "frequencies_at_zone_boundary_cm-1": {"q = (0, 0, 1/2)": [26, 26, 30, 30, 53, 53, 55, 55, 66, 66, 78, 78, 84, 84, 90, 90, 98, 98, 108, 108, 119, 119, 137, 137, 148, 148, 166, 166, 173, 173, 178, 178, 183, 183, 191, 191], "q = (1, 0, 0) ≡ (0, 1, 0)": [27, 42, 43, 50, 50, 51, 53, 58, 61, 63, 72, 76, 78, 78, 86, 90, 100, 110, 111, 113, 117, 122, 129, 130, 145, 149, 154, 164, 164, 175, 178, 179, 180, 186, 191, 197], "q = (1, 0, 1/2) ≡ (0, 1, 1/2)": [42, 42, 48, 48, 50, 50, 53, 53, 65, 65, 77, 77, 80, 80, 84, 84, 101, 101, 110, 110, 115, 115, 135, 135, 144, 144, 167, 167, 170, 170, 178, 178, 182, 182, 194, 194], "q = (1/2, 1/2, 0)": [50, 51, 54, 57, 61, 61, 67, 67, 68, 72, 74, 84, 86, 90, 100, 104, 110, 117, 122, 123, 125, 126, 129, 129, 141, 143, 145, 165, 173, 173, 174, 174, 181, 183, 192, 195], "q = (1/2, 1/2, 1/2)": [52, 52, 56, 56, 63, 63, 67, 67, 72, 72, 84, 84, 86, 86, 97, 97, 116, 116, 121, 121, 124, 124, 133, 133, 136, 136, 161, 161, 173, 173, 174, 174, 181, 181, 194, 194]}, "dispersion_cm-1": {"(ζ, 0, 0)": {"ζ = 0": [0, 0, 0, 46, 47, 50, 55, 56, 70, 73, 74, 77, 79, 80, 84, 93, 102, 106, 110, 117, 121, 126, 131, 143, 148, 150, 160, 163, 167, 168, 177, 183, 184, 185, 185, 195], "ζ = 1/2*": [53, 53, 56, 56, 58, 61, 66, 67, 68, 72, 74, 84, 86, 94, 98, 100, 117, 119, 120, 122, 124, 127, 128, 129, 139, 143, 146, 165, 173, 173, 174, 174, 181, 183, 192, 195], "ζ = 1": [27, 42, 43, 50, 50, 51, 53, 58, 61, 63, 72, 76, 78, 78, 86, 90, 100, 110, 111, 113, 117, 122, 129, 130, 145, 149, 154, 164, 164, 175, 178, 179, 180, 186, 191, 197]}, "(0, ζ, 0)": {"ζ = 0": [0, 0, 0, 46, 47, 50, 55, 56, 70, 73, 74, 77, 79, 79, 84, 93, 106, 110, 112, 117, 121, 121, 126, 131, 143, 148, 161, 163, 168, 176, 177, 178, 183, 184, 185, 199], "ζ = 1/2*": [18, 27, 38, 45, 49, 52, 55, 55, 59, 70, 73, 76, 78, 79, 88, 88, 107, 111, 112, 115, 117, 119, 128, 131, 144, 147, 158, 164, 166, 175, 177, 179, 181, 185, 189, 198], "ζ = 1": [27, 42, 43, 50, 50, 51, 53, 58, 61, 63, 72, 76, 78, 78, 86, 90, 100, 110, 111, 113, 117, 122, 129, 130, 145, 149, 154, 164, 164, 175, 178, 179, 180, 186, 191, 197]}, "(0, 0, ζ)": {"ζ = 0": [0, 0, 0, 46, 47, 50, 55, 56, 70, 73, 74, 77, 79, 79, 90, 93, 102, 106, 110, 112, 117, 121, 131, 139, 148, 150, 163, 167, 168, 177, 177, 178, 183, 185, 185, 193], "ζ = 1/4*": [13, 16, 30, 38, 41, 53, 56, 60, 67, 69, 76, 78, 79, 82, 89, 95, 100, 103, 107, 110, 118, 120, 133, 139, 148, 150, 164, 166, 170, 176, 177, 178, 183, 183, 188, 192], "ζ = 1/2": [26, 26, 30, 30, 53, 53, 55, 55, 66, 66, 78, 78, 84, 84, 90, 90, 98, 98, 108, 108, 119, 119, 137, 137, 148, 148, 166, 166, 173, 173, 178, 178, 183, 183, 191, 191]}}, "density_of_states": {"bin_width_cm-1": 10, "percent_of_modes": [0, 0, 1, 1, 4, 10, 8, 8, 8, 5, 3, 7, 7, 6, 4, 1, 5, 9, 7, 5]}, "mean_frequency_cm-1": 114, "mean_frequency_by_element_cm-1": {"Ag": 94, "Ba": 81, "Er": 94, "Se": 137}, "debye_temperature_of_the_mean_frequency_K": 218, "widest_gap_cm-1": 0, "zero_point_energy_meV_per_atom": 21.1, "vibrational_free_energy_meV_per_atom": {"50 K": 20, "100 K": 13, "200 K": -14, "298 K": -53, "600 K": -217, "1000 K": -495}, "vibrational_entropy_J_per_K_mol_atoms": {"50 K": 7.0, "100 K": 18.2, "200 K": 33.4, "298 K": 42.9, "600 K": 60.1, "1000 K": 72.7}, "isochoric_heat_capacity_J_per_K_mol_atoms": {"50 K": 11.9, "100 K": 19.7, "200 K": 23.4, "298 K": 24.2, "600 K": 24.8, "1000 K": 24.9}, "isochoric_specific_heat_at_298_K_J_per_g_K": 0.224, "mean_on_site_force_constant_N_per_m": {"Ag": 73, "Ba": 60, "Er": 100, "Se": 96}, "rms_displacement_along_one_axis_at_298_K_Å": {"Ag": 0.121, "Ba": 0.111, "Er": 0.092, "Se": 0.097}, "rms_displacement_along_one_axis_at_0_K_Å": {"Ag": 0.046, "Ba": 0.042, "Er": 0.036, "Se": 0.043}, "rms_displacement_by_axis_at_298_K_Å": {"Ag": {"a": 0.127, "b": 0.122, "c": 0.114}, "Ba": {"a": 0.092, "b": 0.104, "c": 0.132}, "Er": {"a": 0.089, "b": 0.1, "c": 0.088}, "Se": {"a": 0.095, "b": 0.099, "c": 0.096}}}, "structure": {"cell": {"a": 4.225, "b": 14.076, "c": 10.598}, "sites": [["Ag", "4c", 0, 0.4678, 0.25], ["Ba", "4c", 0, 0.7507, 0.25], ["Er", "4a", 0, 0, 0], ["Se", "4c", 0, 0.0782, 0.25], ["Se", "8f", 0, 0.3641, 0.0473]], "relaxed_in": "r²SCAN+rVV10", "starting_structure": "a calculated one from the Open Quantum Materials Database"}, "ground_state": {"method": "r²SCAN+rVV10", "program": "our DFT code", "energy_above_hull_meV_per_atom": 0, "magnetic_order_without_4f_moments": "none"}, "notes_on_the_results": {"notes": ["The zone's boundary is listed only where a wave doubles the cell. The softest mode there has 36% of its kinetic energy on Se, 24% on Er, 24% on Ba and 16% on Ag, and moves the atoms mostly along b.", "The spectrum has no gap wider than 6 cm⁻¹."]}, "run_times": {"this_property": ["Our DFT code, r²SCAN+rVV10 single point (12 atoms, 96 k-points): 38 s on 4 vCPUs (AMD EPYC).", "Our DFT code, r²SCAN+rVV10 single point, 56 runs: from 16 s (12 atoms, 96 k-points) to 74 s (24 atoms, 48 k-points) on 16 vCPUs, summing to 40 min.", "Our DFT code, r²SCAN DFPT permittivity and Born charges with their ground state (12 atoms, 81 k-points, 768-point k-mesh for the field's response in a reduced basis): 7.1 min on 16 vCPUs (AMD EPYC).", "phonopy, phonon spectrum and thermal properties from given force constants (12 atoms): 5 s on 4 vCPUs (Intel Xeon).", "phonopy, phonon density of states from given force constants (12 atoms): 3 s on 4 vCPUs (Intel Xeon).", "phonopy, phonon dispersion from given force constants (12 atoms): 2 s on 4 vCPUs (Intel Xeon).", "Together these used 13 vCPU-hours."]}}